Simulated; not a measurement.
{"formula": "K4(H2P2O7)2·H2O", "space_group": "C2/c", "property": "point defect", "of": {"defect": "interstitial H"}, "method": {"name": "r²SCAN supercell at one k-point, searched from several starting structures in PBEsol, corrected for its size, and set against HSE06's band edges", "program": "VASP 6.6.1, with our DFT code for the band edges and the permittivity, and pydefect 0.10.1 for the correction", "known_error": "Hydrogen's levels were 0.07 eV from measured ones on average in eight semiconductors, though in wide gaps it came out deep where a shallow state is also seen; formation energies were 0.5 eV off for Schottky and Frenkel pairs, nearly all in halides, and a like calculation of neutral oxygen vacancies was 0.8 eV off."}, "notes": ["Charges from +1 to −1 were calculated, in a supercell of 116 atoms whose images lie 9.7 Å apart. There, at one mean-value k-point, away from Γ, VASP relaxed eleven defect structures with PBEsol, and then, with r²SCAN, the best at each charge that the defect held. A relaxation stops, often at its first step in the second functional, once it is predicted to gain under 4 meV more in the first or 8 meV in the second, and that gain is counted. One that runs out of steps may have up to 50 meV left. The size correction (after Kumagai and Oba) uses a static permittivity of 5.0 to 5.6 by axis.", "Only its likeliest places were calculated, so a lower one may have been missed. Only the nearest neighbours are listed, so longer bonds may be left out. HSE06 often makes so wide a gap too narrow, by a few tenths of an eV or, in the widest, by over 2 eV, so levels may lie further from one edge or both than is given, and one just inside the true gap may be missed. The edges' error also passes into the formation energies of charged states, and of those with a shallow or localised carrier.", "The remaining notes are on the crystal's structure and ground state.", "The gap in r²SCAN is typically 20 to 30% too narrow, by our tests."], "structure": {"cell": {"a": 18.031, "b": 6.925, "c": 14.262, "beta": 121.07}, "sites": [["K", "8f", 0.0164, 0.2233, 0.3961], ["K", "8f", 0.2232, 0.4079, 0.3711], ["H", "8f", 0.0494, 0.4122, 0.7868], ["H", "8f", 0.0911, 0.2983, 0.65], ["H", "8f", 0.1461, 0.2398, 0.9665], ["P", "8f", 0.1409, 0.0937, 0.7846], ["P", "8f", 0.1697, 0.4456, 0.0939], ["O", "4e", 0, 0.5009, 0.25], ["O", "8f", 0.0828, 0.1565, 0.6608], ["O", "8f", 0.1112, 0.4856, 0.1377], ["O", "8f", 0.1142, 0.1009, 0.3003], ["O", "8f", 0.148, 0.2394, 0.0389], ["O", "8f", 0.1444, 0.2548, 0.8581], ["O", "8f", 0.1751, 0.4044, 0.5224], ["O", "8f", 0.2354, 0.0826, 0.7962]], "relaxed_in": "r²SCAN", "starting_structure": "a calculated one from the Materials Project"}, "values": {"host_band_gap_eV": 7.12, "stable_charges": [1, -1], "transition_levels": [{"charges": "+1/-1", "above_valence_band_eV": 4.15, "below_conduction_band_eV": 2.97}], "formation_energy_with_fermi_level_at_valence_band_top_eV": {"+1": -2.31, "-1": 5.99}, "formation_energy_with_fermi_level_in_mid_gap_eV": 1.24, "growth_for_these_energies": {"favours_the_defect": "most", "chemical_potentials_from_elements_at_0_K_eV": {"H": -0.71}, "in_equilibrium_with": ["the phases into which the crystal would decompose, in its place", "H₂ gas at 1000 K and 1 bar"]}, "opposite_growth": {"chemical_potentials_from_elements_at_0_K_eV": {"H": -1.18}, "in_equilibrium_with": ["the phases into which the crystal would decompose, in its place", "O₂ gas at 1000 K and 1 bar", "solid KPO₃ from the Materials Project", "solid KH₂PO₄ from the Materials Project"], "adds_to_formation_energy_eV": 0.47}}, "ground_state": {"method": "r²SCAN", "program": "our DFT code", "energy_above_hull_meV_per_atom": 14, "magnetic_order": "none"}, "notes_on_the_results": {"notes": ["Aligned by the mean electrostatic potential, HSE06's valence-band top lies 0.83 eV below r²SCAN's, and its conduction-band bottom 0.28 eV above r²SCAN's, whose gap is 6.01 eV with the supercell's settings. Unless it is said below, a deep level stays put while those edges move, so its depth changes by that edge's shift.", "The level (+1/−1) takes more than one electron at once (negative U), and there the charge 0 lies 2.17 eV higher.", "At a charge of +1, it has 1 O at 1.05 Å, and 2 O atoms have moved 0.6 to 0.7 Å towards it. At a charge of −1, it has 1 P at 1.40 Å, and one P atom has moved 0.9 Å towards it.", "These energies put the crystal 14 meV per atom above its competing phases of other formulas, which is within the functional's error, so it is taken as level with them, which narrows the chemical potentials' range or fixes them.", "With the Fermi level at the valence-band top, the formation energy is 4.01 eV at a charge of 0. By these runs that charge is never stable.", "H₂ and O₂ are taken as no richer than at 1000 K and 1 bar, and all else is at 0 K. Steam and hydrogen's other gaseous compounds are counted only as solids at 0 K, so in a crystal that hydrogen reduces easily the true formation energy is higher. With the Fermi level less than 2.31 eV above the valence-band top, or less than 1.13 eV below the conduction-band bottom, its energy is below zero, so it would form until it had pushed the Fermi level back."]}, "run_times": {"this_property": ["Our DFT code, r²SCAN single point (58 atoms, 24 k-points): 20 s on 16 vCPUs (Intel Xeon).", "Our DFT code, HSE06 single point with band energies (58 atoms, 12 k-points, bands at 1 k-point): 8.8 min on 32 vCPUs (Intel Xeon).", "Our DFT code, r²SCAN single point with band energies (58 atoms, 30 k-points, bands at 4 k-points): 28 s on 16 vCPUs (Intel Xeon).", "Our DFT code, r²SCAN DFPT Γ-point phonons, permittivity and Born charges with their ground state (58 atoms, 24 k-points, further k-points of its own for the field's response): 7.4 min on 16 vCPUs (Intel Xeon).", "pydefect, finite-size charge corrections, 12 runs: 2 to 4 s each on 4 vCPUs, summing to 31 s.", "Its runs, timed or not, include those on the perfect crystal, and any on an element, but not those behind its hull of competing phases."]}}